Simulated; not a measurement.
{"formula": "InPS4", "space_group": "I-4", "property": "Seebeck coefficient against doping and temperature", "of": {"carriers": "holes"}, "method": {"name": "Boltzmann equation at a constant relaxation time, on HSE06's bands with spin–orbit coupling, as our own script fitted them to its levels and r²SCAN's", "program": "The DFT code and BoltzTraP2 26.3.1"}, "notes": ["BoltzTraP2 interpolated the bands from 215 k-points that symmetry leaves distinct, and misses further points near the edges by about 1 meV.", "Each mass is that of one parabolic band with as many holes and the same conductivity or Seebeck coefficient.", "The values without an axis are for grains of all orientations side by side.", "While one sign of carrier conducts, the coefficient depends on how the relaxation time changes with energy, and not on its length. The second set of values has scattering in proportion to the density of states, which in doped crystals missed measurements by more, nearly always falling short, and sometimes had the wrong sign.", "Doping only moves the Fermi level in the static crystal's bands, which is crude at 10²¹ per cm³. Phonon drag and polarons are left out, and whether the crystal can be so doped or so heated isn't calculated.", "The remaining notes are on the crystal's structure and ground state.", "The gap in r²SCAN is typically 20 to 30% too narrow, by our tests."], "caution": "Some of these results are doubtful; see the notes after them.", "structure": {"cell": {"a": 5.757, "c": 9.043}, "sites": [["In", "2a", 0, 0, 0], ["P", "2c", 0, 0.5, 0.25], ["S", "8g", 0.1953, 0.2688, 0.3693]], "relaxed_in": "r²SCAN", "starting_structure": "a measured one from the Crystallography Open Database"}, "values": {"net_doping_per_cm3": [1e+18, 1e+19, 1e+20, 1e+21], "seebeck_coefficient_microvolt_per_K": {"300 K": [549, 353, 171, 66], "600 K": [664, 467, 276, 126], "900 K": [743, 545, 350, 178]}, "seebeck_coefficient_with_scattering_by_density_of_states_microvolt_per_K": {"300 K": [486, 290, 112, -12], "600 K": [581, 384, 191, 29], "900 K": [648, 450, 254, 77]}, "seebeck_coefficient_by_axis_microvolt_per_K": {"a": {"300 K": [551, 354, 172, 71], "600 K": [671, 473, 282, 136], "900 K": [750, 552, 357, 184]}, "c": {"300 K": [547, 351, 168, 59], "600 K": [655, 457, 265, 110], "900 K": [731, 533, 338, 166]}}, "conductivity_over_relaxation_time_1e18_per_ohm_m_s": {"300 K": [0.028, 0.28, 2.6, 18], "600 K": [0.021, 0.21, 2.0, 14], "900 K": [0.015, 0.15, 1.4, 12]}, "conductivity_over_relaxation_time_by_axis_1e18_per_ohm_m_s": {"a": {"300 K": [0.024, 0.24, 2.3, 16], "600 K": [0.018, 0.18, 1.8, 13], "900 K": [0.014, 0.14, 1.3, 11]}, "c": {"300 K": [0.035, 0.35, 3.3, 21], "600 K": [0.025, 0.25, 2.4, 16], "900 K": [0.017, 0.17, 1.6, 13]}}, "fermi_level_below_the_valence_band_top_eV": {"300 K": [-0.1, -0.04, 0.03, 0.17], "600 K": [-0.27, -0.15, -0.03, 0.13], "900 K": [-0.48, -0.3, -0.12, 0.08]}, "conductivity_mass_in_electron_masses": {"300 K": [1.0, 1.0, 1.1, 1.6], "600 K": [1.4, 1.4, 1.4, 2.0], "900 K": [1.9, 1.9, 2.0, 2.4]}, "seebeck_mass_in_electron_masses": {"300 K": [1.5, 1.5, 1.6, 2.3], "600 K": [1.9, 1.9, 1.9, 2.4], "900 K": [2.3, 2.3, 2.3, 2.6]}, "highest_power_factor_over_relaxation_time_1e10_W_per_m_K2_s": {"300 K": 7.9, "600 K": 23, "900 K": 37}, "doping_at_that_power_factor_per_cm3": {"300 K": 2e+20, "600 K": 9e+20, "900 K": 1e+21}, "seebeck_coefficient_at_that_power_factor_microvolt_per_K": {"300 K": 136, "600 K": 132, "900 K": 178}, "gap_of_these_bands_eV": 3.5}, "ground_state": {"method": "r²SCAN", "program": "dft", "energy_above_hull_meV_per_atom": 0, "magnetic_order": "none"}, "notes_on_the_results": {"notes": ["The bands are r²SCAN's, corrected by a fit to HSE06's own levels at 56 k-points. Near the edges the fit misses a point that is left out of it by about 3 meV, on average.", "The bands have a gap of 3.50 eV, against a gap of 2.87 eV in r²SCAN with spin–orbit coupling.", "Within 0.3 eV of their top, the valence bands have maxima at the zone-boundary point k = (0.5, 0.5, 0) (2 valleys). Here k is in the reciprocal axes of the conventional cell. Valleys with a barrier of under 15 meV between them count as one.", "The highest power factor is sought among the dopings of 10¹⁷ to 10²¹ per cm³ that give the coefficient the carriers' own sign, and leave the Fermi level within 0.5 eV of the gap. At 900 K it is still rising at one of those limits.", "The remaining notes are on the crystal's structure and ground state.", "Learned potentials relaxed some other structures of this formula and put them higher, and DFT didn't calculate them, so one may still be lower."], "on_the_method": {"known_error": "In our only tests with gaps over 1 eV in r²SCAN, on three oxides and TiCoSb, whose gaps reach 2.2 eV, it fell short of all 14 measured coefficients, typically by a third."}}, "run_times": {"this_property": ["r²SCAN+SOC single point with band energies, 3 runs (6 atoms, 4×4×4 k-mesh): from 9 s (bands at 34 k-points) to 23 s (bands at 187 k-points) on 16 vCPUs (AMD EPYC), summing to 42 s.", "r²SCAN+SOC single point with band energies (6 atoms, 4×4×4 k-mesh, bands at 8 k-points): 11 s on 4 vCPUs (AMD EPYC).", "Gaussian-process model of a hybrid's correction to the bands, 3 runs: 2 to 3 s each on 4 vCPUs (AMD EPYC), summing to 7 s.", "HSE06+SOC single point with band energies, 2 runs (6 atoms, 32 k-points, light settings): 64 s (bands at 20 k-points) and 2.0 min (bands at 28 k-points) on 16 vCPUs (AMD EPYC).", "BoltzTraP2, band interpolation and Boltzmann transport (6 atoms, 10 bands, 215 irreducible k-points): 6 s on 4 vCPUs (AMD EPYC).", "BoltzTraP2, band interpolation and search for valleys (6 atoms, 10 bands, 215 irreducible k-points): 3 s on 4 vCPUs (AMD EPYC).", "Together these used 62 vCPU-minutes."]}}